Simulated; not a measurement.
{"formula": "Cs2KYbF6", "space_group": "Fm-3m", "property": "magnetic ground state among collinear orders", "method": {"name": "r²SCAN", "program": "dft", "known_error": "On compounds of Ce, Yb and the actinides in our tests, it told rightly whether a magnet has a net moment or is an antiferromagnet in 29 of 41, and gave moments to 30 of 43 that have no magnetic order. Its competing phases and elements may have used any of our builds. Put on one zero, their energies agreed within 0.13 meV per atom in nine of ten, but about one magnetic run in fifty ended in another state."}, "notes": ["The moments are spins alone, and a site's is that within a sphere whose radius is about 0.4 of its atom's shortest bond.", "The values with spin–orbit coupling rest on a further run, with no atom moved and the spins started along c. All the others leave it out.", "r²SCAN binds trivalent Yb too weakly, by about 0.6 eV for each Yb atom beyond its usual error, and divalent YbCl₂ by 0.4, in our tests against measurement. It also puts Yb's filled 4f levels too high, which narrows the gap of a compound of divalent Yb or closes it.", "Beside the open 4f shell of trivalent Ce, Eu or Yb, the gap in r²SCAN usually opens at the 4f levels, and was 4 to 8 times too narrow in our tests on five oxides.", "With spin–orbit coupling a gap in r²SCAN is usually too narrow, so it needn't be nearer the real one than the gap without."], "caution": "Some of these results are doubtful; see the notes after them.", "values": {"magnetic_order": "ferromagnetic", "kind_of_order_is_decided_in_this_method": false, "net_moment_μB_per_formula_unit": 1.0, "magnetisation_T": 0.057, "site_moments_μB": {"Yb": 0.96}, "with_spin_orbit": {"sizes_of_spin_moments_μB": {"Yb": 0.89}, "net_spin_moment_μB_per_formula_unit": 0.92}, "without_it_on_the_same_k_points": {"sizes_of_spin_moments_μB": {"Yb": 0.96}, "net_spin_moment_μB_per_formula_unit": 1.0}}, "structure": {"cell": {"a": 9.378}, "sites": [["Cs", "8c", 0.25, 0.25, 0.25], ["K", "4a", 0, 0, 0], ["Yb", "4b", 0.5, 0.5, 0.5], ["F", "24e", 0.2722, 0, 0]], "relaxed_in": "r²SCAN", "starting_structure": "a guess, made by putting other elements into another crystal's structure, and relaxing or resizing it with learned potentials"}, "ground_state": {"method": "r²SCAN", "program": "dft", "energy_above_hull_meV_per_atom": 0}, "notes_on_the_results": {"notes": ["The lowest orders that were compared lie within 1 meV per magnetic atom of each other, so in this method the crystal would order only below about 10 K, if at all, unless other pairs of spins couple more strongly.", "The magnetic order is undecided, since the lowest states are too close to rank with confidence. One of them has opposed spins and no net moment, and the values are for another.", "This is the lowest state found from 12 collinear starts. With the two compared states relaxed and with the full k-points, the best other state, in which the share of Yb–Yb pairs that are opposed is half at 6.63 Å, lies within 0.1 meV per Yb of it.", "Parallel spins gain 536 meV per Yb on leaving the crystal's symmetry, under which the electrons share a degenerate level's orbitals equally. That comes from filling some of those orbitals rather than others, together with the distortion, and mostly from the filling if the atoms hardly move.", "Spin–orbit coupling, which the search of orders leaves out, splits an f shell's levels by itself, so the real crystal may gain nothing by distorting.", "A distortion to a lower symmetry shifts atoms by up to 0.02 Å, which is averaged out in the structure that is given."]}}